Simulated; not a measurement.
{"compound": "Zr(C11H23N2)(C5Me5)Cl2", "formula": "C21H38Cl2N2Zr", "g_per_mol": 480.7, "ligands_with_charges_guessed_from_their_bond_lengths": {"C11H23N2": "CCN=C([N-]C(C)(C)C)C(C)(C)C, bound by 2 N", "C5Me5": "Cc1c(C)c(C)[c-](C)c1C, bound by 5 C", "Cl": "[Cl-], bound by 1 Cl"}, "crystal": "The start is a measured structure (at 193 K, 2004, doi:10.1021/om049835z; COD 4063031). Some of its sites were disordered, and only one of each was kept. As it's used here, it's in P2_1/c and is made of molecules, with 8 C21H38Cl2N2Zr in a primitive cell.", "method": "Plane-wave PAW DFT in VASP 6.6.1, at 520 eV, without spin–orbit coupling. rev-vdW-DF2 relaxed the crystal, with its cell and in its starting symmetry unless a mode at Γ proved clearly unstable, and the free molecule. r²SCAN-D4, r²SCAN+rVV10 and, in all but the dearest crystals, PBE0-D4 are single points on those structures. The compound is taken to stay this crystal and to evaporate whole: melting, other crystal forms, the loss of a ligand and decomposition weren't calculated, so a value doesn't show that it can be sublimed. Each molecule is in a cube that keeps it over 9 Å from its images, with a dipole correction. The crystal's k-mesh is 2×1×1 for its energies, in a primitive cell of 14.2×18.5×18.6 Å, and repeats over at least 10.5 Å for its relaxation. PBE0's exact exchange is cut off at 7 Å in both phases. No larger or smaller molecule was tried in the vapour. Its vibrations weren't calculated, so it has no vapour pressure, and the crystal's stability is untested.", "known_errors": ["In a check against measurements, rev-vdW-DF2 met our marks for enthalpies and temperatures, but missed our mark for changes between like compounds. They're mostly halides, carbonyls, cyclopentadienyls and β-diketonates, with no amide or alkoxide. Some vibrations, single points and gases' shapes were redone after its first scores.", "On 69 measured crystals the enthalpy's mean error was 13% in rev-vdW-DF2, 13% in r²SCAN-D4, 19% in r²SCAN+rVV10 and 11% in PBE0-D4, with biases of +8%, +3%, +17% and +3%. Part of that is the measurements', as two of one compound differ by 13% on average, in the 39 that have several. In rev-vdW-DF2 the change between 92 like pairs was off by 14 kJ/mol (81% of its mean size), with the right sign in 40 of the 53 changes of 10 kJ/mol or more.", "On 29, the kelvins at which a measured pressure is reached were off by 8%, 12%, 8% and 12%, in that order of methods, and the pressures by a mean 1.0, 1.6, 1.0 and 1.7 powers of ten. For the 16 metal-organics, hypothetical packings included, log10 of the calculated pressure over the measured one averaged +1.2, +1.9, +0.1 and +2.4, and 9 M(acac)3's entropies of sublimation were 12 to 20% too high, which r²SCAN+rVV10's high enthalpies offset.", "Hypothetical packings were off by 24% in 25 enthalpies and 15% in 6 temperatures, in rev-vdW-DF2. The worst temperature, ZrBr4's, was off by -44%.", "A second DFT program, our DFT code, repeated 44 early crystals' static energies on the same structures. It differed by a mean 1.5% in r²SCAN+rVV10, but was always lower in rev-vdW-DF2: by 4 to 7% for compounds with carbon, and by up to 18% for halides.", "In small crystals, 680 eV (six tested) or finer grids (five) moved the static energies by 0.6% at most. Another 3 Å on the least vacuum and the mesh's least repeat (eleven) moved them by up to 0.3%, or 2% in SbI3. A larger cell for the vibrations moved six crystals' entropies by up to 1.6%, and their lowest optical modes by up to 7%, but in 39 whose first cell had forces of over 0.04 eV/Å it moved the entropy by up to 6%, and in 17 of those a low mode by 10 to 58%. ", "For a random 30 early molecules of over 35 atoms, a longer search of the gas's shapes, from another seed, gained at most 0.6 kJ/mol (0.3% of the static energy). "], "spin": {"net_unpaired_electrons": "0", "about": "No other spin of the crystal's own molecule was calculated."}, "sublimation": [{"change": "Zr(C11H23N2)(C5Me5)Cl2, crystal → Zr(C11H23N2)(C5Me5)Cl2, gas", "static_energy_kJ_per_mol": {"rev-vdW-DF2": 148.4, "r²SCAN-D4": 126.5, "r²SCAN+rVV10": 152.2, "PBE0-D4": 121.3, "range": "30.9 kJ/mol, 23% of their mean size"}, "enthalpy_at_298_K_kJ_per_mol_guessed_as_2RT_less": {"rev-vdW-DF2": 143.4, "r²SCAN-D4": 121.6, "r²SCAN+rVV10": 147.3, "PBE0-D4": 116.4, "range": "30.9 kJ/mol, 23% of their mean size"}}], "parts_of_the_first_static_energy_kJ_per_mol": {"parting_the_rigid_molecules_in_rev-vdW-DF2": 154.6, "their_relaxing_in_the_gas_in_rev-vdW-DF2": -6.3, "the_D4_term_of_r²SCAN-D4": 84.2, "the_D4_term_of_PBE0-D4": 132.4}, "in_rev-vdW-DF2": {"mean_bonds_Å": {"measured": {"Zr–Cl": 2.442, "Zr–N": 2.215, "Zr–C": 2.547}, "relaxed_crystal": {"Zr–Cl": 2.449, "Zr–N": 2.225, "Zr–C": 2.554}, "gas": {"Zr–Cl": 2.428, "Zr–N": 2.256, "Zr–C": 2.557}}, "crystal": {"density_g_per_cm3": 1.398, "short_contacts_between_molecules_Å": {"Cl···H": 2.6, "C···H": 2.57, "H···H": 2.18}, "space_group": "P2_1/c", "hall_symbol": "-P 2ybc", "cell_Å_and_degrees": [18.468, 18.595, 14.159, 90.0, 110.032, 90.0], "fractional_sites": "Zr 0.4117 0.6952 0.5784; Zr 0.0903 0.3040 0.1580; Cl 0.3145 0.6800 0.6575; Cl 0.5120 0.7284 0.7370; Cl 0.1813 0.3053 0.3301; Cl 0.9805 0.2974 0.2195; N 0.3155 0.7488 0.4515; N 0.4254 0.8045 0.5286; N 0.1756 0.2352 0.1233; N 0.0570 0.1968 0.0889; C 0.2114 0.7166 0.2943; C 0.5547 0.7986 0.5245; C 0.4672 0.8913 0.4240; C 0.5247 0.9008 0.6160; C 0.2542 0.8599 0.5622; C 0.2452 0.9026 0.3850; C 0.3452 0.9467 0.5412; C 0.5720 0.6244 0.5062; C 0.5600 0.5633 0.7038; C 0.4034 0.6304 0.3389; C 0.3853 0.5165 0.6636; C 0.2882 0.5542 0.4397; C 0.2336 0.7312 0.4070; C 0.4901 0.8508 0.5247; C 0.2989 0.8799 0.4907; C 0.3475 0.8128 0.4849; C 0.4971 0.6096 0.5218; C 0.4921 0.5786 0.6118; C 0.4221 0.6075 0.4465; C 0.4146 0.5568 0.5926; C 0.3709 0.5750 0.4907; C 0.3008 0.2195 0.0931; C 0.9399 0.1289 0.0987; C 0.9302 0.2219 0.9699; C 0.9896 0.1067 0.9548; C 0.2423 0.1018 0.2405; C 0.1790 0.0595 0.0629; C 0.1108 0.0546 0.1889; C 0.0038 0.3707 0.9002; C 0.9408 0.4337 0.0673; C 0.1819 0.3726 0.9824; C 0.0904 0.4762 0.2597; C 0.2372 0.4440 0.2044; C 0.2590 0.2465 0.1625; C 0.9821 0.1616 0.0320; C 0.1653 0.0994 0.1508; C 0.1323 0.1760 0.1176; C 0.0507 0.3872 0.0074; C 0.0235 0.4192 0.0812; C 0.1331 0.3904 0.0445; C 0.0893 0.4400 0.1647; C 0.1570 0.4230 0.1413; H 0.2180 0.7653 0.2538; H 0.1507 0.6993 0.2636; H 0.2478 0.6747 0.2789; H 0.5755 0.7679 0.5952; H 0.6039 0.8288 0.5169; H 0.5336 0.7616 0.4604; H 0.5180 0.9200 0.4190; H 0.4212 0.9310 0.4143; H 0.4480 0.8529 0.3610; H 0.5329 0.8707 0.6859; H 0.4898 0.9485 0.6147; H 0.5818 0.9196 0.6175; H 0.2954 0.8445 0.6361; H 0.2132 0.8155 0.5366; H 0.2223 0.9077 0.5725; H 0.2146 0.9522 0.3920; H 0.2015 0.8623 0.3470; H 0.2791 0.9142 0.3360; H 0.3834 0.9346 0.6181; H 0.3036 0.9877 0.5464; H 0.3791 0.9709 0.4993; H 0.6124 0.6562 0.5673; H 0.5638 0.6525 0.4350; H 0.6003 0.5724 0.5039; H 0.5928 0.5172 0.6898; H 0.5426 0.5499 0.7687; H 0.5992 0.6097 0.7250; H 0.3513 0.6028 0.2902; H 0.4509 0.6165 0.3117; H 0.3932 0.6887 0.3274; H 0.3894 0.4578 0.6538; H 0.3246 0.5294 0.6512; H 0.4186 0.5291 0.7424; H 0.2522 0.5696 0.4845; H 0.2830 0.4953 0.4297; H 0.2631 0.5788 0.3650; H 0.1950 0.7729 0.4174; H 0.2229 0.6830 0.4454; H 0.3051 0.1605 0.0927; H 0.3597 0.2413 0.1190; H 0.2710 0.2369 0.0153; H 0.9705 0.0837 0.1444; H 0.8830 0.1093 0.0500; H 0.9311 0.1702 0.1493; H 0.8715 0.2011 0.9311; H 0.9530 0.2417 0.9127; H 0.9258 0.2666 0.0187; H 0.9315 0.0951 0.9011; H 0.0239 0.1291 0.9117; H 0.0148 0.0554 0.9886; H 0.2381 0.1361 0.3019; H 0.2914 0.1195 0.2197; H 0.2554 0.0466 0.2700; H 0.2028 0.0058 0.0894; H 0.2202 0.0882 0.0358; H 0.1257 0.0520 0.9986; H 0.0576 0.0397 0.1290; H 0.0961 0.0836 0.2478; H 0.1402 0.0042 0.2215; H 0.0230 0.3216 0.8721; H 0.0095 0.4155 0.8519; H 0.9422 0.3649 0.8891; H 0.9196 0.4802 0.0168; H 0.9328 0.4453 0.1393; H 0.9039 0.3875 0.0338; H 0.1762 0.4155 0.9261; H 0.1644 0.3217 0.9411; H 0.2435 0.3684 0.0276; H 0.0343 0.4719 0.2705; H 0.1045 0.5339 0.2587; H 0.1342 0.4522 0.3260; H 0.2794 0.4271 0.1699; H 0.2547 0.4208 0.2807; H 0.2416 0.5031 0.2129; H 0.2863 0.2263 0.2397; H 0.2666 0.3053 0.1692"}, "gas": {"Zr(C11H23N2)(C5Me5)Cl2": {"search": "The learned potential OrbMol-v2 relaxed 40 shaken starts, with any groups turned, and no other isomer tried. DFT relaxed the shape that it has in the crystal's start, and the potential's lowest. They ended within 0.3 kJ/mol.", "ligand_atoms_at_bonding_distance": "Zr has 5 C and 2 Cl and 2 N", "dipole_D": 4.73, "structure_Å": "Zr -0.162 -0.612 0.081; Cl 0.990 -2.026 -1.501; Cl -2.417 -1.290 -0.565; N 1.428 0.970 -0.496; N -0.733 1.377 -0.658; C 3.634 1.907 0.025; C -2.429 1.987 0.941; C -1.259 3.773 -0.290; C -3.001 2.286 -1.439; C 1.196 0.890 -3.554; C 1.796 3.225 -2.695; C -0.505 2.614 -3.403; C 0.690 1.108 3.073; C -2.149 -0.507 3.128; C 2.876 -0.968 2.084; C -1.658 -3.349 1.916; C 1.446 -3.662 1.304; C 2.852 0.868 -0.786; C -1.835 2.353 -0.430; C 0.747 2.095 -2.682; C 0.487 1.562 -1.241; C 0.399 -0.257 2.521; C -0.855 -0.944 2.512; C 1.394 -1.167 2.030; C -0.634 -2.259 1.988; C 0.755 -2.401 1.716; H 3.375 2.930 -0.288; H 4.717 1.764 -0.117; H 3.411 1.827 1.098; H -3.203 2.717 1.226; H -1.642 1.998 1.707; H -2.891 0.991 0.906; H -2.067 4.477 -0.037; H -0.775 4.136 -1.205; H -0.514 3.797 0.522; H -3.237 1.235 -1.662; H -2.801 2.814 -2.376; H -3.894 2.747 -0.988; H 2.068 0.347 -3.180; H 1.428 1.262 -4.565; H 0.375 0.162 -3.638; H 1.869 3.630 -3.717; H 2.798 2.896 -2.400; H 1.497 4.050 -2.029; H -1.298 1.857 -3.410; H -0.230 2.821 -4.449; H -0.899 3.548 -2.985; H 1.196 1.751 2.335; H 1.348 1.038 3.957; H -0.228 1.621 3.391; H -3.008 -0.702 2.468; H -2.154 0.559 3.387; H -2.320 -1.076 4.060; H 3.283 -1.440 2.997; H 3.149 0.094 2.118; H 3.393 -1.431 1.230; H -1.666 -3.927 2.858; H -1.448 -4.051 1.096; H -2.667 -2.947 1.755; H 2.351 -3.458 0.714; H 0.794 -4.304 0.695; H 1.747 -4.240 2.197; H 3.103 0.985 -1.849; H 3.181 -0.144 -0.506"}}}, "run_times": ["r²SCAN single point on a molecule, to choose its spin, in VASP (64 atoms): 66 s on 16 vCPUs (AMD EPYC).", "rev-vdW-DF2 relaxation of a crystal and its cell in VASP, 2 runs (512 atoms): 6,078 to 10,852 s each on 32 vCPUs (Intel Xeon).", "single points on a crystal, up to r²SCAN+rVV10, in VASP (512 atoms): 7,033 s on 32 vCPUs (AMD EPYC).", "single points on a crystal, up to PBE0, in VASP (512 atoms): 16,162 s on 32 vCPUs (AMD EPYC).", "rev-vdW-DF2 single point on a molecule in its crystal's shape, in VASP, 2 runs (64 atoms): 198 to 269 s each on 16 vCPUs (AMD EPYC, Intel Xeon).", "a search of a molecule's shapes, with the learned potential OrbMol-v2 (64 atoms): 472 s on 8 vCPUs (AMD EPYC).", "rev-vdW-DF2 relaxation of a molecule in VASP, 2 runs (64 atoms): 1,195 to 2,227 s each on 16 vCPUs (AMD EPYC).", "single points on a molecule, up to r²SCAN+rVV10, in VASP (64 atoms): 806 s on 16 vCPUs (AMD EPYC).", "single points on a molecule, up to PBE0, in VASP (64 atoms): 513 s on 16 vCPUs (AMD EPYC)."]}